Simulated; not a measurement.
{"formula": "Cs2VSe2S", "space_group": "C2/m", "property": "refractive index and optical absorption", "method": {"name": "r²SCAN+rVV10 by independent particles, moved to HSE06's gap, without excitons, local fields, phonons or spin–orbit coupling", "program": "dft", "known_error": "In our tests on 54 crystals with direct gaps over 1.2 eV, it missed the refractive index measured below the gap by 3% on average, while Abbe numbers were about a quarter too high, and absorption near the edge was often only half the measured."}, "notes": ["The onsets share the error of HSE06's gap. We have no test on such crystals, and in our tests on other compounds of early transition metals HSE06 was usually wider than the measured gap, mostly an edge of absorption, by 0.4 to 1.0 eV.", "Coordinates of k are in the reciprocal axes of the conventional cell."], "caution": "Some of these results are doubtful; see the notes after them.", "values": {"refractive_index_at_long_wavelengths": 2.12, "electronic_permittivity": 4.5, "refractive_index_at_589_nm": 2.31, "refractive_index_at_589_nm_by_polarisation": {"along b": 2.03, "at 11° from a": 2.35, "at 47° from c": 2.51}, "birefringence_at_long_wavelengths": 0.303, "birefringence_at_589_nm": 0.474, "abbe_number": null, "onset_of_direct_absorption_at_1_per_μm_eV": 2.19, "onset_above_band_gap_eV": 0.14, "onset_of_direct_absorption_at_10_per_μm_eV": 3.21, "direct_absorption_at_589_nm_per_μm": 0, "efficiency_of_an_ideal_solar_cell_0.5_μm_thick_by_direct_absorption_percent": 11.2}, "structure": {"cell": {"a": 14.086, "b": 7.332, "c": 10.199, "beta": 126.34}, "sites": [["Cs", "4i", 0.0805, 0, 0.348], ["Cs", "4i", 0.2837, 0, 0.179], ["V", "4i", 0.4006, 0, 0.8431], ["Se", "4i", 0.2142, 0, 0.7743], ["Se", "4i", 0.3996, 0, 0.6193], ["S", "4g", 0, 0.2596, 0]], "relaxed_in": "r²SCAN+rVV10", "starting_structure": "a calculated one from the Open Quantum Materials Database"}, "ground_state": {"method": "r²SCAN+rVV10", "program": "dft", "energy_above_hull_meV_per_atom": 9, "magnetic_order": "none"}, "notes_on_the_results": {"notes": ["Every transition is moved up by 1.16 eV, which makes the least direct gap 2.17 eV, as in HSE06. The band gap in HSE06 is 2.05 eV, and without phonons nothing is absorbed between the two.", "The transition across r²SCAN+rVV10's least direct gap, at a point near k = (0, 0.43, 0), is forbidden or nearly so: its Kane energy 2|p|²/m is under 0.01 eV. The first transition at that point whose mean Kane energy is 1 eV or more lies 2.14 eV higher.", "Some polarisation reaches 1 per μm at 2.17 eV, but from 2.31 to 2.55 eV none does, and only at 2.73 eV do they all. The first polarisation lies nearly perpendicular to the ab plane and the last along b, 90° apart. In between, the strongest absorption falls back to 0.06 per μm, at 2.51 eV.", "Up to 9 eV, the mean ε₂, smoothed by 0.1 eV, has peaks of 3.2 at 3.4 eV, 9.0 at 4.0 eV, 4.2 at 6.0 eV and 4.2 at 6.8 eV.", "The mean index rises by 0.2051 from 656 to 486 nm, for an Abbe number of 6.4, which doesn't count, since the crystal absorbs at or near those wavelengths.", "Sunlight (AM1.5G) offers 13.6 mA/cm² above the band gap of 2.05 eV, of which a film 500 nm thick on a mirror, with no reflection at its front, absorbs 7.1 by direct transitions. With only the radiative loss of a perfect absorber with that gap, a film's efficiency would be 11.2%. That is as uncertain as the absorption near the edge.", "The shift exceeds the gap that it corrects, so the strength of the absorption near the edge is uncertain.", "A weaker band lies below the main absorption, and the onset at 1 per μm may be either's.", "The remaining notes are on the crystal's structure and ground state.", "At its size, the gap in r²SCAN+rVV10 is typically 20 to 40% too narrow, by our tests, and can be under half the real one."]}, "run_times": {"this_property": ["HSE06 single point with band energies (12 atoms, 36 k-points, bands at 5 k-points): 29 s on 16 vCPUs (Intel Xeon).", "r²SCAN+rVV10 single point with independent-particle optics (12 atoms, 96 k-points, 48-point k-mesh for the optics, 152 bands, k·p interpolation between the k-points): 38 s on 16 vCPUs (Intel Xeon).", "r²SCAN+rVV10 single point with independent-particle optics (12 atoms, 96 k-points, 1 k-point for the optics, 31 empty bands): 28 s on 16 vCPUs (Intel Xeon).", "Together these used 25 vCPU-minutes."]}}